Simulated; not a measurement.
{"formula": "Rb4CuCo2O7", "space_group": "P-1", "property": "magnetic ground state among collinear orders", "method": {"name": "r²SCAN+U (U = 2.3 eV on Co)", "program": "dft", "known_error": "On oxides and halides with a U in our tests, it told rightly whether a magnet has a net moment or is an antiferromagnet in 158 of 184, missed measured ordered moments by 0.3 μB on average, and gave an order to 10 of 11 that really have none. Its competing phases and elements may have used any of our builds. Put on one zero, their energies agreed within 0.13 meV per atom in nine of ten, but about one magnetic run in fifty ended in another state."}, "notes": ["The moments are spins alone, and a site's is that within a sphere whose radius is about 0.4 of its atom's shortest bond.", "A label such as O2 counts that element's sites, in the structure's order.", "r²SCAN binds monovalent Cu in oxides too weakly against divalent Cu and the metal, by about 0.1 eV for each Cu atom in our test against measurement. So it makes Cu₂O unstable against CuO and Cu, though the real one is stable."], "caution": "Some of these results are doubtful; see the notes after them.", "values": {"magnetic_order": "antiferromagnetic", "kind_of_order_is_decided_in_this_method": false, "net_moment_μB_per_formula_unit": 0.0, "site_moments_μB": {"Cu": [0.64, -0.64], "Co": [2.87, -2.87], "O2": [0.47, -0.47], "O3": [0.49, -0.49], "O4": [0.45, -0.45]}, "list_of_orders": [{"order": "the ground state's order (spins opposed in none of the Co–Cu pairs at 2.63 Å, all of the Co–Co pairs at 3.67 Å, none at 5.13 Å, none of the Co–Cu pairs at 5.88 Å and all of the Co–Co pairs at 7.00 Å)", "energy_meV_per_magnetic_atom": -97}, {"order": "spins opposed in none of the Co–Cu pairs at 2.63 Å, all of the Co–Co pairs at 3.67 Å, all at 5.13 Å, all of the Co–Cu pairs at 5.88 Å and none of the Co–Co pairs at 7.00 Å", "energy_meV_per_magnetic_atom": -97}, {"order": "spins opposed in none of the Co–Cu pairs at 2.63 Å, all of the Co–Co pairs at 3.67 Å, all at 5.13 Å, none of the Co–Cu pairs at 5.88 Å and all of the Co–Co pairs at 7.00 Å", "energy_meV_per_magnetic_atom": -96}, {"order": "parallel spins", "energy_meV_per_magnetic_atom": 0}, {"order": "Co opposed to Cu (spins opposed in all of the Co–Cu pairs at 2.63 Å, none of the Co–Co pairs at 3.67 Å, none at 5.13 Å, all of the Co–Cu pairs at 5.88 Å and none of the Co–Co pairs at 7.00 Å)", "energy_meV_per_magnetic_atom": 86}]}, "structure": {"cell": {"a": 6.344, "b": 7.241, "c": 7.241, "alpha": 115.38, "beta": 98.6, "gamma": 106.77}, "sites": [["Rb", "2i", 0.194, 0.4242, 0.7773], ["Rb", "2i", 0.453, 0.9427, 0.7203], ["Cu", "1a", 0, 0, 0], ["Co", "2i", 0.2677, 0.4197, 0.2667], ["O", "1h", 0.5, 0.5, 0.5], ["O", "2i", 0.012, 0.752, 0.7483], ["O", "2i", 0.2789, 0.6571, 0.2545], ["O", "2i", 0.2961, 0.2105, 0.0301]], "relaxed_in": "r²SCAN+U (U = 2.3 eV on Co)", "starting_structure": "a calculated one from the Open Quantum Materials Database"}, "ground_state": {"method": "r²SCAN+U", "program": "dft", "energy_above_hull_meV_per_atom": 66}, "notes_on_the_results": {"notes": ["A second start reached a lower form with another magnetic state, so the kind of order isn't decided.", "By their coarse meshes of k-points, the list's energies can be several meV off.", "Started from a learned potential's guess instead, DFT relaxes the crystal into another form, with space group P-1 and 19.70 Å³ per atom, which is 15 meV per atom lower, and which the energy above the hull doesn't count. That form is ferrimagnetic, with moments of up to 2.88 μB within atomic spheres.", "Spins are parallel out to 2.62 Å, and opposed in all of the Co–Co pairs at 3.62 Å and in none at 5.16 Å. The spins form (100) layers 1.5 to 2.7 Å apart, three up and three down. The pairs that O bridges at over 140° are Co–O–Co at 3.62 Å (180°), all opposed.", "This is the lowest state found from 25 collinear starts. The list's distances and energies, per Cu or Co atom, are from rougher runs with fewer k-points, on the structure relaxed from parallel spins. With the two compared states relaxed and with the full k-points, this state lies 102 meV per Cu or Co atom below parallel spins. The list leaves out further states, from −96 up.", "The crystal has moments on Cu, which has no U, and in our tests on such compounds the gap in r²SCAN+U was typically a third of HSE06's."]}}